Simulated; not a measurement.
{"formula": "Sr4CrRe2O12", "space_group": "R-3m", "property": "magnetic ground state among collinear orders", "method": {"name": "r²SCAN+U (U = 1 eV on Cr)", "program": "dft", "known_error": "On oxides and halides with a U in our tests, it told rightly whether a magnet has a net moment or is an antiferromagnet in 158 of 184, missed measured ordered moments by 0.3 μB on average, and gave an order to 10 of 11 that really have none. Its competing phases and elements may have used any of our builds. Put on one zero, their energies agreed within 0.13 meV per atom in nine of ten, but about one magnetic run in fifty ended in another state."}, "notes": ["The moments are spins alone, and a site's is that within a sphere whose radius is about 0.4 of its atom's shortest bond.", "The values with spin–orbit coupling rest on a further run, with no atom moved and the spins started along c. All the others leave it out."], "caution": "Some of these results are doubtful; see the notes after them.", "values": {"magnetic_order": "ferromagnetic", "kind_of_order_is_decided_in_this_method": true, "net_moment_μB_per_formula_unit": 2.0, "magnetisation_T": 0.1, "site_moments_μB": {"Cr": 2.28, "Re": -0.19}, "spin_polarisation_at_fermi_level_percent": -100, "whole_band_gap_of_the_insulating_spin_eV": 1.8, "with_spin_orbit": {"sizes_of_spin_moments_μB": {"Cr": 2.28, "Re": 0.18}, "net_spin_moment_μB_per_formula_unit": 2.06}, "without_it_on_the_same_k_points": {"sizes_of_spin_moments_μB": {"Cr": 2.28, "Re": 0.19}, "net_spin_moment_μB_per_formula_unit": 2.0}, "list_of_orders": [{"order": "parallel spins", "energy_meV_per_magnetic_atom": 0}, {"order": "spins opposed in none of the Cr–Cr pairs at 5.50 Å and all at 9.46 Å", "energy_meV_per_magnetic_atom": 24}, {"order": "spins opposed in 1/3 of the Cr–Cr pairs at 5.50 Å and 2/3 at 9.46 Å", "energy_meV_per_magnetic_atom": 63}, {"order": "spins opposed in 2/3 of the Cr–Cr pairs at 5.50 Å and 2/3 at 9.46 Å", "energy_meV_per_magnetic_atom": 77}]}, "structure": {"cell": {"a": 5.504, "c": 26.73}, "sites": [["Sr", "6c", 0, 0, 0.1335], ["Sr", "6c", 0, 0, 0.2905], ["Cr", "3a", 0, 0, 0], ["Re", "6c", 0, 0, 0.4197], ["O", "18h", 0.1637, 0.8363, 0.6248], ["O", "18h", 0.1632, 0.8368, 0.4555]], "relaxed_in": "r²SCAN+U (U = 1 eV on Cr)", "starting_structure": "a guess, made by putting other elements into a known structure and scaling its cell"}, "ground_state": {"method": "r²SCAN+U", "program": "dft", "energy_above_hull_meV_per_atom": 0}, "notes_on_the_results": {"notes": ["By their coarse meshes of k-points, the list's energies can be several meV off.", "The polarisation is averaged over about 0.1 eV, and is negative since it favours the minority spin.", "The pairs that O bridges at over 140° are Cr–O–Re at 3.93 Å (177°), all opposed.", "This is the lowest state found from 16 collinear starts. The list's distances and energies, per Cr, are from rougher runs with fewer k-points, on the structure relaxed from parallel spins. With the full k-points, and relaxed only where that promised a gain, the best other state lies 22 meV per Cr higher. The list leaves out further states, from +105 up.", "The Cr ions lie on a symmetry axis and, by a rough count from the net moment, may have their d level partly filled. Uniform strains that split it led to no clearly lower state, but no run started from a Jahn–Teller distortion that alternates from ion to ion. So r²SCAN+U could have missed a gap that needs such a distortion, or an order of the orbitals or charges.", "The electrons with a U may settle in several states, and this is the lowest that a search found in this cell.", "The ground state's Fermi level lies about 0.3 eV above a gap of about 1.1 eV, with 1 electron between them for every 19 atoms. It is a half-metal, with its gap in the majority spin.", "The crystal comes out as a metal with its U, which suits insulators: a U favours moments, and an order of charges or orbitals that would open a gap can be missed."]}}